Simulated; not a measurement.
{"formula": "Tl2Hg3Br8", "space_group": "C2/m", "property": "relaxed structure and formation energy", "method": {"name": "r²SCAN+rVV10", "program": "our DFT code"}, "notes": ["The values with spin–orbit coupling rest on a further run, with no atom moved. All the others leave it out. In our tests on six compounds, our DFT code and VASP differed by 0.01 eV per atom on average in the coupling's effect on the formation energy.", "The hull is built from a list of measured and predicted phases of these elements, in the same method. Most of those were relaxed by a learned potential and then loosely by DFT, which in a few left the potential's cell as it was.", "Without spin–orbit coupling, which lowers free atoms of Tl, Pb, Bi and Po, the cohesive energy is too high.", "A label such as Hg1 counts that element's sites, in the structure's order.", "The formation energy is relative to hcp Tl, solid Hg and solid Br₂.", "Without spin–orbit coupling, the gap in r²SCAN+rVV10 of a halide of Tl or Pb is typically about 10% too narrow."], "caution": "Some of these results are doubtful; see the notes after them.", "values": {"formation_energy_eV_per_atom": -0.637, "energy_above_hull_meV_per_atom": 46, "cohesive_energy_eV_per_atom": 2.08, "band_gap_eV": 2.61, "gap_is_direct": false, "least_direct_gap_eV": 2.67, "density_g_per_cm3": 6.14, "volume_Å3_per_atom": 34.32, "magnetic_order": "none", "formation_energy_with_spin_orbit_eV_per_atom": -0.608, "band_gap_with_spin_orbit_eV": 2.55, "least_direct_gap_with_spin_orbit_eV": 2.55, "dimensions_of_bonding": 3, "is_polar": false, "nearest_neighbours_Å": {"Hg–Br": 2.46, "Tl–Br": 3.29}, "neighbours": {"Tl": "8 Br at 3.29 to 3.70 Å [TlBr₈ cube]", "Hg1": "6 Br (2 at 2.46 and 4 at 3.23 Å, the nearest two 180° apart)", "Hg2": "4 Br (2 at 2.53 and 2 at 2.84 Å) [HgBr₄, with angles of 86, 98, 107 and 145°]", "Br1": "1 Hg at 2.46 Å and 2 Tl at 3.49 and 3.70 Å", "Br2": "2 Hg at 2.84 Å (94° apart) and 2 Tl at 3.34 and 3.36 Å", "Br3": "2 Hg at 2.53 and 3.23 Å and 2 Tl at 3.29 and 3.44 Å"}, "lowest_mixture_of_other_formulas": [{"formula": "TlHgBr3", "space_group": "Pnma", "share_of_atoms": 0.769, "formation_energy_eV_per_atom": -0.725, "structure_is_by_analogy": true}, {"formula": "HgBr2", "space_group": "Cmc2_1", "share_of_atoms": 0.231, "formation_energy_eV_per_atom": -0.542, "structure_is_from": "the Materials Project"}], "energy_above_that_mixture_meV_per_atom": 46}, "structure": {"cell": {"a": 15.034, "b": 10.808, "c": 5.724, "beta": 106.36}, "sites": [["Tl", "4i", 0.2707, 0, 1.0302], ["Hg", "2a", 0, 0, 0], ["Hg", "4h", 0, 0.3084, 0.5], ["Br", "4i", 0.12, 0, 0.3951], ["Br", "4i", 0.3913, 0, 0.618], ["Br", "8j", 0.1129, 0.2384, 0.8956]], "relaxed_in": "r²SCAN+rVV10", "before_relaxation": {"source": "a calculated one from the Alexandria database", "space_group": "C2/m", "cell": {"a": 14.58, "b": 10.453, "c": 7.23, "beta": 105.45}, "sites": [["Tl", "4i", 0.2915, 0, 0.9845], ["Hg", "2a", 0, 0, 0], ["Hg", "4h", 0, 0.3079, 0.5], ["Br", "4i", 0.1432, 0, 0.2788], ["Br", "4i", 0.394, 0, 0.6244], ["Br", "8j", 0.1144, 0.2223, 0.8129]]}}, "notes_on_the_results": {"notes": ["DFT reaches this structure both by itself and after a learned potential has taken the relaxation's first steps. No distortion of lower symmetry was looked for, except any that an order of spins or orbitals brings, so the crystal may be unstable against one.", "The crystal's relaxation moved far from the starting structure.", "Through its 8 Br, Tl shares a face with 1 Hg, edges with 4 Tl and 2 Hg, and corners with 7 Hg. Through its 6 Br, Hg1 shares faces with 2 Tl, and corners with 6 Tl and 4 Hg (Hg–Br–Hg 99°). Through its 4 Br, Hg2 shares edges with 2 Tl and 1 Hg, and corners with 4 Tl and 2 Hg (Hg–Br–Hg 99°).", "Another structure of this formula, one from Alexandria in space group C2/m too, lies 5 meV per atom above the crystal, which counts as a tie, and has nearly the same volume.", "No moments survive from a start with parallel spins.", "The band gap is indirect, from the zone-boundary point k = (1, 0, 0) to a point near k = (0, 0.56, 0). At their nearest, the two edges' k-points lie 0.25 Å⁻¹ apart. The least direct gap lies at the zone-boundary point k = (1, 0, 0). Here k is in the reciprocal axes of the conventional cell."], "on_the_method": {"known_error": "On compounds with a large volume per atom in our tests, it missed measured formation enthalpies by 0.06 eV per atom and volumes by 1.7% on average. Its competing phases and elements may have used any of our builds. Put on one zero, their energies agreed within 0.13 meV per atom in nine of ten, but about one magnetic run in fifty ended in another state."}}, "run_times": {"relaxation_and_ground_state": ["The learned potential PET-MAD, first guess at the structure, which DFT may not use (13 atoms): 11 s on 4 vCPUs (AMD EPYC).", "Our DFT code, r²SCAN+rVV10 single point (13 atoms, 30 k-points, spin-polarised): 11 s on 16 vCPUs (Intel Xeon).", "Our DFT code, r²SCAN+rVV10 single point, 2 runs (13 atoms): 13 s (18 k-points) and 29 s (24 k-points, spin-polarised) on 4 vCPUs (Intel Xeon).", "Our DFT code, r²SCAN+rVV10 relaxation, 4 runs (13 atoms): from 12 s (18 k-points, 6 steps) to 20 s (30 k-points, 9 steps) on 16 vCPUs (Intel Xeon), summing to 62 s.", "Our DFT code, r²SCAN+rVV10 single point with band energies, 2 runs (13 atoms, 30 k-points): 10 s (bands at 41 k-points) and 12 s (bands at 77 k-points) on 16 vCPUs (Intel Xeon).", "Our DFT code, r²SCAN+rVV10 single point with band energies (13 atoms, 30 k-points, bands at 9 k-points): 16 s on 4 vCPUs (Intel Xeon).", "Our DFT code, r²SCAN+rVV10+SOC single point with band energies (13 atoms, 18 k-points, bands at 12 k-points): 16 s on 16 vCPUs (Intel Xeon).", "Together these used 34 vCPU-minutes."]}}